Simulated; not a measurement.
{"formula": "Y8Au3Te4Se", "space_group": "R-3m", "property": "orbital make-up of the electronic states", "method": {"name": "r²SCAN+rVV10, with Löwdin's projections of the states", "program": "our DFT code", "known_error": "In our tests on 61 crystals, our DFT code and VASP agreed within 0.05 eV on a centre and 1 point on a share nine times in ten, but another choice of orbitals often changes a share by 10 to 60% of itself, and typically moves a centre by 0.1 eV, or by 0.3 for an early metal's d and 0.7 for a metal's p."}, "notes": ["Our DFT code projects the states on free atoms' orbitals, made orthogonal by Löwdin's method, and our own script averages over energy, so counts and shares are approximate.", "A shell's centre is the mean energy of the middle 80% of its filled states, over all its element's atoms, and its marks are the means around their 10% and 90% points. Its count includes its share of the bonds, so a formally empty shell has one too.", "Energies are from the Fermi level, and states are counted down to −12 eV, or −17 for Y 4d, Te 5s, Te 5p and Se 4p. A shell may have gaps between its marks, so its centre is a mean and needn't be a level. Weight in a distant band can pull a mark far out, and the centre too.", "Densities of states are of both spins, and are converged to about 5%, except beside narrow peaks and in dips. Those at the Fermi level are averaged over about 0.1 eV, so beside a steep edge they take in its tail.", "The rest of the states lies in shells that aren't named, such as most elements' outer s, or in no orbital, as between the atoms. Most metals' empty p shells aren't projected on, so their neighbours' counts and shares take in part of that weight.", "The d shell of Y is wide enough to take in part of the neighbours' states, so its weight in the filled states and at the Fermi level can be too high.", "These states are calculated without spin–orbit coupling, which would split Au 5d, Se 4p and Te 5p."], "structure": {"cell": {"a": 8.358, "c": 21.624}, "sites": [["Y", "6c", 0, 0, 0.2415], ["Y", "18h", 0.1649, 0.8351, 0.0908], ["Au", "9d", 0.5, 0, 0.5], ["Te", "3a", 0, 0, 0], ["Te", "9e", 0.5, 0, 0], ["Se", "3b", 0, 0, 0.5]], "relaxed_in": "r²SCAN+rVV10", "starting_structure": "a calculated one from the Alexandria database"}, "values": {"filled_shells": {"Y 4d": {"electrons_per_atom": 2.1, "centre_eV": -2.71, "lower_mark_eV": -7.1, "upper_mark_eV": -0.2}, "Au 5d": {"electrons_per_atom": 9.5, "centre_eV": -5.29, "lower_mark_eV": -5.6, "upper_mark_eV": -4.7}, "Te 5s": {"electrons_per_atom": 1.6, "centre_eV": -12.32, "lower_mark_eV": -12.7, "upper_mark_eV": -11.6}, "Te 5p": {"electrons_per_atom": 4.6, "centre_eV": -3.92, "lower_mark_eV": -5.4, "upper_mark_eV": -2.8}, "Se 4p": {"electrons_per_atom": 4.6, "centre_eV": -4.6, "lower_mark_eV": -5.7, "upper_mark_eV": -3.6}}, "states_at_the_fermi_level_per_eV_per_atom": 0.68, "mean_states_per_eV_per_atom_in_ranges_from_the_fermi_level": {"−1.5 to 0 eV": 0.45, "−0.3 to 0 eV": 0.65, "0 to 0.3 eV": 0.71, "0 to 1.5 eV": 0.51}, "shares_at_the_fermi_level_percent": {"Y 4d": 74, "Te 5p": 4, "Au 5d": 2, "Se 4p": 1, "the rest": 19}, "states_at_the_fermi_level_per_eV_per_atom_of_its_element": {"Y 4d": 1.01, "Au 5d": 0.062, "Te 5s": 0.01, "Te 5p": 0.11, "Se 4p": 0.072}}, "ground_state": {"method": "r²SCAN+rVV10", "program": "our DFT code", "energy_above_hull_meV_per_atom": 55, "magnetic_order": "none"}, "notes_on_the_results": {"notes": ["Within 1.5 eV of the Fermi level the density of states, per eV and atom and averaged over about 0.1 eV, is highest (0.79) at −0.40 eV. It stays above half of that from −0.97 to +0.97 eV. Within 1.5 eV of the Fermi level it is lowest (0.040) at the lower end of that range."]}, "run_times": {"this_property": ["Our DFT code, r²SCAN+rVV10 single point with density of states (16 atoms, 5×5×5 k-mesh, 10×10×10 k-mesh for the density of states): 51 s on 16 vCPUs (AMD EPYC)."]}}